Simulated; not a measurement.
{"series": "Ge on Si's site in different crystals, at a charge of 0, as a scatterer of heat", "what_changes": "the host, in order of its own conductivity", "about": "These values are gathered from the members' own records, and the series may have further members that aren't given here. A pair of members is compared in the methods that have both. The methods disagree on it if two put it in opposite orders, each by more than any stated margin, and it's otherwise too close to tell if one is within that margin. Signs are counted likewise. A percentage is null where the mean size is within the margin. Agreement between methods doesn't show that they're right.", "quantities": [{"quantity": "the thermal resistivity that 1e20 defects per cm³ add at 300 K, in m K/kW", "methods_and_checks": ["Each value is from VASP's force constants in that method, our T-matrix for one defect, and phono3py's Boltzmann equation, with our own sum over the three lowest branches. HSE06 and PBEsol take part of their force constants from r²SCAN, so the three aren't independent. Scattering by free carriers is left out, and for dopants that give them the measured added resistivity is typically four times r²SCAN's. For other impurities r²SCAN's is typically off by a factor of 1.6, either way. Both missed our pass mark of 1.5. Defects nearly always lower the conductivity, so the tally of signs says little here."], "members": [{"member": "Si", "r²SCAN": 4.05, "HSE06": 3.88, "PBEsol": 4.39}, {"member": "β-Si3N4", "note": "Our conductivity of pure β-Si3N4 is 1.5 to 2 times the measured one.", "r²SCAN": 4.23, "HSE06": 4.2, "PBEsol": 4.92}, {"member": "4H-SiC", "note": "It's at 2b (0.3333, 0.6667, 0.25).", "r²SCAN": 2.33, "HSE06": 2.27, "PBEsol": 2.48}, {"member": "3C-SiC", "r²SCAN": 2.09, "HSE06": 2.06, "PBEsol": 2.26}], "agreement": {"all methods": {"on_each_member's_sign": {"agree": 4, "disagree": 0}, "on_each_pair's_order": {"agree": 6, "disagree": 0}}, "HSE06 against r²SCAN": {"on_each_member's_sign": {"agree": 4, "disagree": 0}, "on_each_pair's_order": {"agree": 6, "disagree": 0}, "mean_difference": -0.0725, "mean_absolute_difference_as_percent_of_the_mean_size": 2.3, "mean_absolute_difference_in_changes_between_members_as_percent_of_their_mean_size": 5.5}, "PBEsol against r²SCAN": {"on_each_member's_sign": {"agree": 4, "disagree": 0}, "on_each_pair's_order": {"agree": 6, "disagree": 0}, "mean_difference": 0.337, "mean_absolute_difference_as_percent_of_the_mean_size": 10.6, "mean_absolute_difference_in_changes_between_members_as_percent_of_their_mean_size": 22.0}}}, {"quantity": "the fall in the conductivity, as a mean over directions, at 300 K with 1e20 defects per cm³, in per cent", "methods_and_checks": ["Each value is from VASP's force constants in that method, our T-matrix for one defect, and phono3py's Boltzmann equation, with our own sum over the three lowest branches. HSE06 and PBEsol take part of their force constants from r²SCAN, so the three aren't independent. Scattering by free carriers is left out, and for dopants that give them the measured added resistivity is typically four times r²SCAN's. For other impurities r²SCAN's is typically off by a factor of 1.6, either way. Both missed our pass mark of 1.5. Defects nearly always lower the conductivity, so the tally of signs says little here."], "members": [{"member": "Si", "r²SCAN": 39.2, "HSE06": 39.4, "PBEsol": 35.9}, {"member": "β-Si3N4", "note": "Our conductivity of pure β-Si3N4 is 1.5 to 2 times the measured one.", "r²SCAN": 46.8, "HSE06": 46.6, "PBEsol": 44.7}, {"member": "4H-SiC", "note": "It's at 2b (0.3333, 0.6667, 0.25).", "r²SCAN": 48.9, "HSE06": 50.8, "PBEsol": 50.7}, {"member": "3C-SiC", "r²SCAN": 49.9, "HSE06": 51.6, "PBEsol": 51.2}], "agreement": {"margin": 1.0, "all methods": {"on_each_member's_sign": {"agree": 4, "disagree": 0}, "on_each_pair's_order": {"agree": 5, "disagree": 0, "too_close_to_tell": 1}}, "HSE06 against r²SCAN": {"on_each_member's_sign": {"agree": 4, "disagree": 0}, "on_each_pair's_order": {"agree": 5, "disagree": 0, "too_close_to_tell": 1}, "mean_difference": 0.9, "mean_absolute_difference_as_percent_of_the_mean_size": 2.2, "mean_absolute_difference_in_changes_between_members_as_percent_of_their_mean_size": 22.8}, "PBEsol against r²SCAN": {"on_each_member's_sign": {"agree": 4, "disagree": 0}, "on_each_pair's_order": {"agree": 5, "disagree": 0, "too_close_to_tell": 1}, "mean_difference": -0.575, "mean_absolute_difference_as_percent_of_the_mean_size": 4.6, "mean_absolute_difference_in_changes_between_members_as_percent_of_their_mean_size": 54.7}}}, {"quantity": "the guest's mean stiffness against being moved alone, as a change in per cent from that of the atom that it replaces", "methods_and_checks": ["Each value is from VASP's force constants in that method, our T-matrix for one defect, and phono3py's Boltzmann equation, with our own sum over the three lowest branches. HSE06 and PBEsol take part of their force constants from r²SCAN, so the three aren't independent. Scattering by free carriers is left out, and for dopants that give them the measured added resistivity is typically four times r²SCAN's. For other impurities r²SCAN's is typically off by a factor of 1.6, either way. Both missed our pass mark of 1.5."], "members": [{"member": "Si", "r²SCAN": -5.0, "HSE06": -5.0, "PBEsol": -5.0}, {"member": "β-Si3N4", "note": "Our conductivity of pure β-Si3N4 is 1.5 to 2 times the measured one.", "r²SCAN": -5.0, "HSE06": -5.0, "PBEsol": -6.0}, {"member": "4H-SiC", "note": "It's at 2b (0.3333, 0.6667, 0.25).", "r²SCAN": -3.0, "HSE06": -3.0, "PBEsol": -4.0}, {"member": "3C-SiC", "r²SCAN": -3.0, "HSE06": -4.0, "PBEsol": -5.0}], "agreement": {"margin": 2.0, "all methods": {"on_each_member's_sign": {"agree": 4, "disagree": 0}, "on_each_pair's_order": {"agree": 0, "disagree": 0, "too_close_to_tell": 6}}, "HSE06 against r²SCAN": {"on_each_member's_sign": {"agree": 4, "disagree": 0}, "on_each_pair's_order": {"agree": 0, "disagree": 0, "too_close_to_tell": 6}, "mean_difference": -0.25, "mean_absolute_difference_as_percent_of_the_mean_size": 6.2, "mean_absolute_difference_in_changes_between_members_as_percent_of_their_mean_size": null}, "PBEsol against r²SCAN": {"on_each_member's_sign": {"agree": 4, "disagree": 0}, "on_each_pair's_order": {"agree": 0, "disagree": 0, "too_close_to_tell": 6}, "mean_difference": -1.0, "mean_absolute_difference_as_percent_of_the_mean_size": 25.0, "mean_absolute_difference_in_changes_between_members_as_percent_of_their_mean_size": null}}}]}